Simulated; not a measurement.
{"material": "PtTe on Si(111)", "family": "metallic compounds on silicon and germanium", "design": {"semiconductor": "Si", "face": "(111)", "contact": "PtTe"}, "name": "PtTe on Si(111)", "semiconductor": "Si", "semiconductor_face": "(111)", "contact": "PtTe", "contact_structure": "relaxed from COD 8104022", "contact_space_group": "R-3m", "spin": "none, so any magnetic order is left out", "terminating_element": null, "segregated_element": null, "method": "Periodic cells of alternating semiconductor and contact, each with two interfaces and its own orientation of the contact, which takes the strain. The learned potential PET-MAD chose each cell's endings and arrangement. Our DFT code then relaxed all but the semiconductor's middle in r²SCAN (PAW, 480 eV). A barrier joins r²SCAN's Fermi level to the bulk's HSE06 band edges through the electrostatic potential in that middle, with spin–orbit coupling in the valence edge. It and the interface energy are means of the cell's two interfaces. The interface energy is against the bulk semiconductor and the strained contact, whose strain energy is the learned potential's, at the chemical potentials given, which are in the middle of any range that is left free, and against the pure element for any added atoms. That with no reservoir has each cell at the potentials that favour it least, of those that the two crystals allow. A relaxation has settled once its forces are under 0.12 eV/Å and the next step promises under 0.03 eV, or once they are under 0.35 eV/Å and two steps have gained under 0.03 eV.", "check_against_measurements": {"summary": "This method failed its comparison with measurements on such contacts. Against published barriers of 12 compound contacts on Si and Ge, half of them sputtered nitrides and most with one reading, it was 0.30 eV off (root mean square). The difference between two contacts was 0.36 eV off, which is worse than the 0.26 eV of predicting none, and had the right sign in only 7 of 18 pairs that differ by 0.2 eV or more. Three of the nitrides, including the worst miss, had an amorphous layer at the interface, which the calculation lacks, but it fails without them too. SiGe and interface energies are unchecked. So these values are this method's, and aren't known to be a real contact's.", "properties": {}}, "notes": ["every interface is clean and at 0 K; the search lets the outer 3 to 4 Å of each crystal mix, which for a reactive metal can take up most or all of the contact, as that may be only 11 Å thick", "the search is short and can miss the lowest arrangement, and the barriers have no image lowering or band bending", "the k-mesh is shifted to leave out the zone's centre, so states at a band's very edge aren't sampled; a negative barrier means that the Fermi level lies in the band, and its size is rough", "VASP supplied the band edges' small steps from the k-mesh to the true extrema, and the spin–orbit shift"], "caution": "Some of these results are doubtful; see the notes after them.", "electron_barrier_eV": 0.65, "hole_barrier_eV": 0.47, "hse06_band_gap_eV": 1.12, "interface_energy_J_per_m2": -0.97, "interface_energy_with_no_reservoir_J_per_m2": -0.38, "values_are": "means over the cells", "cells_without_a_result": 0, "barrier_standard_error_eV": 0.17, "barrier_standard_error_is": "from these cells' scatter", "chemical_potentials_against_the_elements_eV": {"Si": 0.0, "Pt": -0.38, "Te": -0.38}, "cells": [{"contact_face": "(0001)", "contact_strains_percent": [-3.3, -3.3], "area_angstrom2": 38.4, "formula": "Pt19Si48Te12", "electron_barrier_eV": 0.82, "hole_barrier_eV": 0.3, "interface_energy_J_per_m2": -1.12, "rough_electron_barriers_at_the_semiconductors_upper_and_lower_faces_from_the_field_in_its_middle_eV": [0.91, 0.73], "k_mesh": [6, 6, 1], "largest_force_eV_per_angstrom": 0.265, "relaxation_settled": true, "thickest_mixed_layer_angstrom": 3.3, "contact_atoms": 31, "contact_atoms_over_3.6_angstrom_from_the_semiconductors": 13, "structure_from_the_learned_potential": {"lattice_angstrom": [[0.0, 6.662, 0.0], [-5.77, -3.331, 0.0], [1.221, 1.246, 42.569]], "species": ["Te", "Te", "Te", "Pt", "Pt", "Si", "Si", "Si", "Pt", "Pt", "Pt", "Pt", "Si", "Si", "Si", "Si", "Si", "Si", "Si", "Si", "Si", "Si", "Si", "Si", "Si", "Si", "Si", "Si", "Si", "Si", "Si", "Si", "Si", "Si", "Si", "Si", "Si", "Si", "Si", "Si", "Si", "Si", "Si", "Si", "Si", "Si", "Si", "Si", "Si", "Si", "Si", "Pt", "Si", "Pt", "Pt", "Si", "Si", "Pt", "Si", "Si", "Pt", "Si", "Pt", "Pt", "Te", "Te", "Te", "Te", "Te", "Te", "Pt", "Pt", "Pt", "Pt", "Pt", "Pt", "Te", "Te", "Te"], "cartesian_positions_angstrom": [[-5.768, 3.336, -16.191], [-2.064, 3.334, -15.343], [-3.682, 0.004, -15.339], [-5.759, -1.454, -14.171], [-5.757, 1.475, -14.158], [-1.554, 0.006, -13.801], [-4.187, 3.337, -13.8], [-5.759, 0.017, -12.146], [-1.468, 1.388, -11.712], [-4.285, -1.944, -11.713], [-1.485, 5.314, -11.682], [-4.268, 1.982, -11.682], [-2.394, 3.34, -10.68], [-3.356, 0.007, -10.681], [-5.76, 3.353, -10.414], [-1.975, 3.336, -8.32], [-3.785, 0.006, -8.321], [-5.764, 3.345, -8.107], [-5.765, 1.071, -7.513], [-3.822, 4.478, -7.44], [-1.938, 1.145, -7.44], [-1.923, 1.11, -5.104], [-3.846, -2.221, -5.104], [0.0, 4.442, -5.104], [0.0, 2.221, -4.318], [-1.923, -1.11, -4.318], [-3.846, 2.221, -4.318], [0.0, 2.221, -1.963], [-1.923, -1.11, -1.963], [-3.846, 2.221, -1.963], [-3.846, 0.0, -1.178], [0.0, 6.662, -1.178], [-1.923, 3.331, -1.178], [-3.846, 0.0, 1.178], [0.0, 6.662, 1.178], [-1.923, 3.331, 1.178], [-1.923, 1.11, 1.963], [-3.846, -2.221, 1.963], [0.0, 4.442, 1.963], [-1.923, 1.11, 4.318], [-3.846, -2.221, 4.318], [0.0, 4.442, 4.318], [0.0, 2.221, 5.104], [-1.923, -1.11, 5.104], [-3.846, 2.221, 5.104], [-1.943, 5.514, 7.47], [-5.787, -1.102, 7.476], [-3.816, 2.201, 7.45], [-5.76, 3.299, 8.162], [-3.848, -0.007, 8.336], [-1.944, 3.308, 8.399], [-5.334, 3.336, 10.439], [-3.801, -1.536, 10.457], [-3.766, 0.735, 10.826], [-2.257, 3.39, 10.804], [-1.473, 1.126, 10.938], [-0.346, 4.607, 11.146], [-5.474, -1.226, 12.372], [-3.449, 4.123, 13.137], [-4.132, 0.686, 13.226], [-1.046, 4.251, 13.375], [-0.649, 0.849, 14.152], [-2.621, -0.579, 14.577], [-4.618, 2.594, 14.578], [-2.509, 1.684, 15.995], [-0.739, 4.617, 16.074], [-4.58, -1.763, 16.115], [-2.646, -0.793, 19.176], [-4.57, 2.526, 19.18], [-0.725, 2.532, 19.219], [-4.564, 0.31, 20.54], [-0.721, 0.303, 20.534], [-2.658, 3.654, 20.529], [-0.732, 4.745, 22.067], [-2.638, 1.424, 22.062], [-4.577, -1.91, 22.081], [-2.645, -0.791, 23.415], [-4.572, 2.517, 23.413], [-0.731, 2.538, 23.432]]}, "structure_relaxed_in_r2scan": {"lattice_angstrom": [[0.0, 6.662, 0.0], [-5.77, -3.331, 0.0], [1.87, 1.217, 43.199]], "species": ["Te", "Te", "Te", "Pt", "Pt", "Si", "Si", "Si", "Pt", "Pt", "Pt", "Pt", "Si", "Si", "Si", "Si", "Si", "Si", "Si", "Si", "Si", "Si", "Si", "Si", "Si", "Si", "Si", "Si", "Si", "Si", "Si", "Si", "Si", "Si", "Si", "Si", "Si", "Si", "Si", "Si", "Si", "Si", "Si", "Si", "Si", "Si", "Si", "Si", "Si", "Si", "Si", "Pt", "Si", "Pt", "Pt", "Si", "Si", "Pt", "Si", "Si", "Pt", "Si", "Pt", "Pt", "Te", "Te", "Te", "Te", "Te", "Te", "Pt", "Pt", "Pt", "Pt", "Pt", "Pt", "Te", "Te", "Te"], "cartesian_positions_angstrom": [[-5.792, 3.326, -16.257], [-2.093, 3.294, -15.293], [-3.738, 0.05, -15.291], [-5.784, -1.48, -14.186], [-5.809, 1.483, -14.166], [-1.581, -0.004, -13.741], [-4.244, 3.336, -13.747], [-5.792, 0.019, -12.115], [-1.498, 1.437, -11.695], [-4.319, -1.95, -11.691], [-1.51, 5.325, -11.659], [-4.307, 1.935, -11.66], [-2.434, 3.367, -10.652], [-3.387, -0.015, -10.646], [-5.795, 3.364, -10.41], [-2.004, 3.354, -8.311], [-3.809, 0.003, -8.309], [-5.794, 3.359, -8.116], [-5.782, 1.084, -7.519], [-3.847, 4.477, -7.435], [-1.961, 1.153, -7.445], [-1.923, 1.11, -5.104], [-3.846, -2.221, -5.104], [0.0, 4.442, -5.104], [0.0, 2.221, -4.318], [-1.923, -1.11, -4.318], [-3.846, 2.221, -4.318], [0.0, 2.221, -1.963], [-1.923, -1.11, -1.963], [-3.846, 2.221, -1.963], [-3.846, 0.0, -1.178], [0.0, 6.662, -1.178], [-1.923, 3.331, -1.178], [-3.846, 0.0, 1.178], [0.0, 6.662, 1.178], [-1.923, 3.331, 1.178], [-1.923, 1.11, 1.963], [-3.846, -2.221, 1.963], [0.0, 4.442, 1.963], [-1.923, 1.11, 4.318], [-3.846, -2.221, 4.318], [0.0, 4.442, 4.318], [0.0, 2.221, 5.104], [-1.923, -1.11, 5.104], [-3.846, 2.221, 5.104], [-1.942, 5.517, 7.475], [-5.772, -1.097, 7.47], [-3.813, 2.186, 7.452], [-5.758, 3.31, 8.116], [-3.831, -0.021, 8.336], [-1.93, 3.301, 8.34], [-5.283, 3.253, 10.392], [-3.838, -1.506, 10.539], [-3.788, 0.788, 10.88], [-2.34, 3.324, 10.724], [-1.431, 1.11, 10.818], [-0.445, 4.568, 11.246], [-5.527, -1.136, 12.353], [-3.391, 4.403, 13.217], [-4.212, 0.942, 13.264], [-0.9, 4.586, 13.552], [-0.62, 0.391, 13.648], [-2.716, -0.308, 14.604], [-4.456, 2.878, 14.67], [-2.696, 1.66, 16.409], [-0.864, 3.847, 16.148], [-4.384, -1.56, 16.314], [-2.652, -0.716, 19.731], [-4.66, 2.665, 19.864], [-0.765, 2.636, 19.836], [-4.566, 0.397, 21.092], [-0.841, 0.444, 21.196], [-2.701, 3.776, 21.13], [-0.653, 4.791, 22.662], [-2.683, 1.555, 22.746], [-4.571, -1.828, 22.701], [-2.604, -0.719, 23.951], [-4.603, 2.657, 24.082], [-0.725, 2.621, 24.058]]}}, {"contact_face": "(0001)", "contact_strains_percent": [-3.3, -3.3], "area_angstrom2": 38.4, "formula": "Pt20Si49Te12", "electron_barrier_eV": 0.48, "hole_barrier_eV": 0.64, "interface_energy_J_per_m2": -0.83, "rough_electron_barriers_at_the_semiconductors_upper_and_lower_faces_from_the_field_in_its_middle_eV": [0.3, 0.65], "depth_of_the_deepest_atom_whose_bonding_differs_from_the_bulks_angstrom": 4.0, "k_mesh": [6, 6, 1], "largest_force_eV_per_angstrom": 0.072, "relaxation_settled": true, "thickest_mixed_layer_angstrom": 2.6, "contact_atoms": 32, "contact_atoms_over_3.6_angstrom_from_the_semiconductors": 12, "structure_from_the_learned_potential": {"lattice_angstrom": [[0.0, 6.662, 0.0], [-5.77, -3.331, 0.0], [0.936, -0.958, 42.634]], "species": ["Te", "Te", "Te", "Pt", "Pt", "Pt", "Si", "Si", "Si", "Si", "Pt", "Pt", "Pt", "Pt", "Si", "Si", "Si", "Si", "Si", "Si", "Si", "Si", "Si", "Si", "Si", "Si", "Si", "Si", "Si", "Si", "Si", "Si", "Si", "Si", "Si", "Si", "Si", "Si", "Si", "Si", "Si", "Si", "Si", "Si", "Si", "Si", "Si", "Si", "Si", "Si", "Si", "Si", "Si", "Si", "Si", "Si", "Pt", "Pt", "Pt", "Pt", "Si", "Si", "Si", "Pt", "Pt", "Pt", "Te", "Te", "Te", "Te", "Te", "Te", "Pt", "Pt", "Pt", "Pt", "Pt", "Pt", "Te", "Te", "Te"], "cartesian_positions_angstrom": [[-4.894, -1.228, -18.052], [-3.091, 2.172, -17.936], [-1.384, 5.248, -17.933], [-5.183, 3.206, -16.52], [-3.111, -0.003, -16.356], [-1.116, 3.02, -16.334], [-5.049, 1.065, -15.594], [-1.2, 0.814, -15.272], [-4.526, 3.756, -14.257], [-2.021, 3.371, -14.166], [-5.563, -0.49, -13.81], [-2.856, -1.201, -13.787], [-3.544, 1.571, -13.711], [-0.864, 0.512, -12.948], [-1.995, 5.493, -11.523], [-5.683, -0.995, -11.463], [-3.711, 2.127, -11.406], [-5.654, 3.288, -10.724], [-1.848, 3.329, -10.588], [-3.766, -0.033, -10.505], [-0.011, 6.67, -8.328], [-1.919, 3.346, -8.242], [-3.847, -0.007, -8.181], [-1.913, 1.118, -7.466], [-3.859, 4.426, -7.46], [-0.003, 4.463, -7.462], [-1.923, 1.11, -5.104], [-3.846, -2.221, -5.104], [0.0, 4.442, -5.104], [0.0, 2.221, -4.318], [-1.923, -1.11, -4.318], [-3.846, 2.221, -4.318], [0.0, 2.221, -1.963], [-1.923, -1.11, -1.963], [-3.846, 2.221, -1.963], [-3.846, 0.0, -1.178], [0.0, 6.662, -1.178], [-1.923, 3.331, -1.178], [-3.846, 0.0, 1.178], [0.0, 6.662, 1.178], [-1.923, 3.331, 1.178], [-1.923, 1.11, 1.963], [-3.846, -2.221, 1.963], [0.0, 4.442, 1.963], [-1.923, 1.11, 4.318], [-3.846, -2.221, 4.318], [0.0, 4.442, 4.318], [0.0, 2.221, 5.104], [-1.923, -1.11, 5.104], [-3.846, 2.221, 5.104], [-4.031, 1.983, 7.414], [-2.014, 5.479, 7.459], [-0.053, 2.034, 7.49], [-2.078, 3.234, 7.985], [-3.963, -0.148, 8.333], [-5.662, 3.263, 8.524], [-3.621, 2.797, 9.813], [-1.598, 5.75, 9.869], [-0.805, 2.806, 9.905], [-4.048, 0.026, 10.674], [-1.97, 1.211, 11.247], [-3.993, -2.254, 11.488], [-0.26, 4.591, 11.492], [-0.13, 2.209, 12.538], [-4.047, 2.168, 12.542], [-2.174, -1.028, 12.58], [-2.101, 3.369, 14.032], [-0.155, 0.038, 14.101], [-4.045, 0.04, 14.248], [-4.025, 2.238, 17.28], [-2.095, -1.096, 17.279], [-0.188, 2.23, 17.283], [-0.176, 4.451, 18.626], [-4.024, -2.2, 18.619], [-2.11, 1.121, 18.632], [-2.104, 3.35, 20.164], [-0.175, 0.018, 20.155], [-4.028, 0.008, 20.171], [-4.026, 2.237, 21.509], [-2.093, -1.09, 21.51], [-0.184, 2.235, 21.515]]}, "structure_relaxed_in_r2scan": {"lattice_angstrom": [[0.0, 6.662, 0.0], [-5.77, -3.331, 0.0], [0.977, -0.938, 42.806]], "species": ["Te", "Te", "Te", "Pt", "Pt", "Pt", "Si", "Si", "Si", "Si", "Pt", "Pt", "Pt", "Pt", "Si", "Si", "Si", "Si", "Si", "Si", "Si", "Si", "Si", "Si", "Si", "Si", "Si", "Si", "Si", "Si", "Si", "Si", "Si", "Si", "Si", "Si", "Si", "Si", "Si", "Si", "Si", "Si", "Si", "Si", "Si", "Si", "Si", "Si", "Si", "Si", "Si", "Si", "Si", "Si", "Si", "Si", "Pt", "Pt", "Pt", "Pt", "Si", "Si", "Si", "Pt", "Pt", "Pt", "Te", "Te", "Te", "Te", "Te", "Te", "Pt", "Pt", "Pt", "Pt", "Pt", "Pt", "Te", "Te", "Te"], "cartesian_positions_angstrom": [[-4.932, -1.303, -18.119], [-3.05, 2.121, -17.883], [-1.375, 5.161, -17.947], [-5.162, 3.212, -16.455], [-3.203, -0.108, -16.392], [-1.099, 2.965, -16.317], [-5.058, 1.066, -15.545], [-1.276, 0.74, -15.312], [-4.512, 3.785, -14.228], [-1.928, 3.331, -14.146], [-5.481, -0.479, -13.742], [-2.774, -1.248, -13.818], [-3.524, 1.635, -13.664], [-0.846, 0.518, -12.984], [-1.968, 5.525, -11.503], [-5.708, -1.006, -11.41], [-3.736, 2.158, -11.367], [-5.685, 3.297, -10.691], [-1.865, 3.356, -10.587], [-3.768, -0.022, -10.52], [-0.028, 6.69, -8.305], [-1.937, 3.364, -8.24], [-3.861, 0.01, -8.187], [-1.927, 1.133, -7.464], [-3.868, 4.444, -7.458], [-0.013, 4.472, -7.464], [-1.923, 1.11, -5.104], [-3.846, -2.221, -5.104], [0.0, 4.442, -5.104], [0.0, 2.221, -4.318], [-1.923, -1.11, -4.318], [-3.846, 2.221, -4.318], [0.0, 2.221, -1.963], [-1.923, -1.11, -1.963], [-3.846, 2.221, -1.963], [-3.846, 0.0, -1.178], [0.0, 6.662, -1.178], [-1.923, 3.331, -1.178], [-3.846, 0.0, 1.178], [0.0, 6.662, 1.178], [-1.923, 3.331, 1.178], [-1.923, 1.11, 1.963], [-3.846, -2.221, 1.963], [0.0, 4.442, 1.963], [-1.923, 1.11, 4.318], [-3.846, -2.221, 4.318], [0.0, 4.442, 4.318], [0.0, 2.221, 5.104], [-1.923, -1.11, 5.104], [-3.846, 2.221, 5.104], [-4.043, 1.945, 7.394], [-2.026, 5.484, 7.473], [-0.08, 2.032, 7.47], [-2.122, 3.229, 7.99], [-3.994, -0.176, 8.314], [-5.625, 3.266, 8.482], [-3.631, 2.829, 9.825], [-1.539, 5.83, 9.868], [-0.827, 2.884, 9.9], [-4.038, 0.026, 10.652], [-1.976, 1.232, 11.22], [-4.017, -2.23, 11.465], [-0.252, 4.584, 11.499], [-0.151, 2.14, 12.524], [-4.039, 2.132, 12.533], [-2.176, -1.104, 12.557], [-2.122, 3.327, 14.02], [-0.182, 0.018, 14.087], [-4.043, 0.069, 14.245], [-4.013, 2.211, 17.304], [-2.07, -1.129, 17.362], [-0.17, 2.199, 17.338], [-0.127, 4.412, 18.669], [-4.002, -2.245, 18.654], [-2.094, 1.102, 18.654], [-2.14, 3.352, 20.227], [-0.23, 0.023, 20.21], [-4.042, 0.002, 20.243], [-4.064, 2.234, 21.539], [-2.112, -1.104, 21.567], [-0.212, 2.232, 21.552]]}}], "notes_on_the_results": {"notes": ["at hole barriers under 0.25 eV the Fermi level is inside r²SCAN's own valence band, whose holes may hold the barrier up", "in all of its cells the two crystals have mixed, so the interface isn't abrupt: the barrier there is that of the mixed layer found, and not of the contact's own crystal and face, and the interface energy includes the heat of that reaction, as far as this thin cell and short search let it go", "the search could add or remove atoms at the chemical potentials given, as if from a reservoir, and the interface energy includes what that gained; had the two crystals been their only source, with pure elements left over, the same cells would give −0.38 J/m², or less if those elements reacted in turn"]}, "run_times": ["structure search with the learned potential PET-MAD, 3 runs (79 to 170 atoms): 545 to 1,161 s each on 16 vCPUs (AMD EPYC).", "r²SCAN relaxation in our DFT code, 2 runs (79 to 81 atoms): 96 to 136 s each on 16 vCPUs (AMD EPYC, Intel Xeon).", "r²SCAN single point in our DFT code (79 atoms): 336 s on 16 vCPUs (Intel Xeon).", "r²SCAN single point in our DFT code (81 atoms): 91 s on 16 vCPUs (AMD EPYC)."]}